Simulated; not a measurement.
{"material": "A free film of tetragonal (P4₂/nmc) HfO2 with (110) faces, 6 layers of cations thick, at its crystal's own lattice, with 2 × (HF taken up) on each face of the cell", "series": ["A free film of tetragonal (P4₂/nmc) HfO2 with (110) faces, 6 layers of cations thick, at its crystal's own lattice, with both faces ended alike. What changes is the ending.", "A free film of HfO2 with faces that come from the fluorite cube's {100}, 6 layers of cations thick, at its crystal's own lattice, with 2 × (HF taken up) on each face of the cell. What changes is the phase and its face.", "A free film of tetragonal (P4₂/nmc) HfO2 with (110) faces, 6 layers of cations thick, at its crystal's own lattice, with n × (HF taken up) on each face of the cell. What changes is the number n.", "A free film of a compound in the phase tetragonal (P4₂/nmc) with (110) faces, 6 layers of cations thick, at its crystal's own lattice, with 2 × (HF taken up) on each face of the cell. What changes is the compound."], "method": "Plane-wave PAW DFT in VASP 6.6.1, with static nuclei and a 600 eV cutoff, on a neutral periodic film of Hf12O24F4H4 with 14 Å of vacuum and a dipole correction. It was cut from the crystal's r²SCAN+rVV10 structure (indexed on a cell of 3.565, 3.565 and 5.157 Å at 90.0°, 90.0° and 90.0°), with a face of 5.042 × 5.157 Å at 90.0°. Energies are on a 2×2 k-mesh that is shifted off Γ. Levels are on a 2×2 one with Γ, which can miss a band's edge, and so are HSE06's energies, as differences from r²SCAN+rVV10's. One-shot HSE06 is HSE06's energy and levels on r²SCAN+rVV10's orbitals, without self-consistency. There is no vibrational energy, substrate or electrode. The learned potential PET-MAD, with an electrostatic term of ours, relaxed 483 arrangements of a face on 1 cut of the crystal, with the inside held, and then 48 whole films. It also relaxed 2 starts made from the forms that like films take at another thickness or strain, in a smaller cell or in a like compound. With steps from PET-MAD, r²SCAN+rVV10 relaxed 4 structures, and this is the lowest that keeps the phase. The others ended +0.08, +0.20 and -0.63 eV from it. No larger cell was searched, and no other phase unless this film or a like one fell into it. Every atom was free, with no symmetry. The other functionals' values are single points on that structure and on its crystal's. By our own marks, a film keeps its phase if at most a twentieth of its middle layers' bonds break, as few are new, and as vectors they lie within 0.3 Å of the crystal's on average, and keep 40% of the differences between their lengths. A bond that moves by over 1.2 Å counts as broken.", "known_errors": ["We have no measured energy for this sort of ending.", "The crystals' ionisation energies in HSE06, one-shot or self-consistent, against 9 from photoemission on oxides and GaN: 7% off on average (our mark is 10%), and 3 are too large in size; the changes between them are 71% off (mark 50%), and 24 of 27 go the right way. This missed our marks.", "A search with twice the effort, from another seed, found a lower form, by over 0.02 J/m², in 3 of 34 films with an ending or moved ions that keep their phase. The largest gain was 0.09 J/m², or 8% of their mean surface energy.", "The records give the forms so found, but a film with no such start may have missed as much.", "With hydrogen on the faces, the levels depend on which of several nearly tied arrangements is lowest. In 33 of our first 94 watered films with several forms, those within 0.1 eV of each other differed by over 0.5 eV in the vacuum's step, and by up to 1.9 eV, or 30% of an ionisation energy.", "In PBEsol, Quantum ESPRESSO's energies for each area differ from VASP's by 1.1% on average, in 82 of our bare films.", "On average over the 348 of our bare HfO2 films that had both, one-shot HSE06 differs from self-consistent HSE06 by 0.3% in the energy for each area, +0.05 eV (+0.6%) in the ionisation energy and +0.13 eV (+2.5%) in the gap.", "Another code, our DFT code, with its own PAW files, puts the polar, antipolar and tetragonal crystals' r²SCAN+rVV10 energies over the monoclinic's within 2.1 meV per cation of VASP's, and within 3.5%."], "doubts": ["Some of these results are doubtful; see the notes after them."], "thickness_at_the_crystal's_density_nm": 1.51, "r²SCAN+rVV10_phase": "Of the 48 bonds that its middle has as cut, it has broken 0, and it has made 0 new. As vectors they lie 0.03 Å from the crystal's, and have 99% of the differences between their lengths. The coordination there is 6.8. So it keeps its phase. It is only metastable, as another film that was found lies 0.63 eV a cell (52 meV per cation) lower in r²SCAN+rVV10, at the same lattice. Of the 48 bonds that that one's middle has as cut, it has broken 4, and it has made 0 new. As vectors they lie 0.45 Å from the crystal's, and have 89% of the differences between their lengths. The coordination there is 6.8. So it has left its phase, as it was cut. Of the compound's crystals that we calculated, each turned and strained to fit, the nearest to its middle is polar orthorhombic (Pca2₁), with the atoms a root-mean-square 0.01 Å off, and the next is antipolar orthorhombic (Pbca), at 0.09 Å.", "energies": {"about": "The film's energy over that of its crystal and the gases, for the area of its two faces, so it's their mean. The cell takes up 4 HF, as free molecules at 0 K.", "surface_energy_J_per_m2": {"r²SCAN+rVV10": -1.042, "r²SCAN": -1.132, "PBEsol": -1.001, "LDA": -1.262, "one-shot HSE06": -0.958, "HSE06": -0.959}, "the_compound's_usual_phase": "monoclinic (P2₁/c)", "the_film's_energy_over_that_phase's_crystal_and_the_gases_meV_per_cation": {"r²SCAN+rVV10": -154.1, "r²SCAN": -158.7, "PBEsol": -135.8, "LDA": -226.9, "one-shot HSE06": -103.6, "HSE06": -104.8}, "its_own_crystal's_part_of_that_meV_per_cation": {"r²SCAN+rVV10": 127.8, "r²SCAN": 147.5, "PBEsol": 134.8, "LDA": 114.6, "one-shot HSE06": 155.5, "HSE06": 154.7}, "coverage": "7.69 × (HF taken up) per nm²", "energy_of_the_change_from_the_bare_film_eV": {"for": "each (HF taken up)", "r²SCAN+rVV10": -2.7, "r²SCAN": -2.542, "PBEsol": -2.373, "LDA": -2.853, "one-shot HSE06": -2.291, "HSE06": -2.29, "methods_agree_on_the_sign": "yes"}}, "r²SCAN+rVV10_stress": {"about": "The film's stress beyond its crystal's, as the mean of its two faces. It's positive where a face would shrink, and x is along the cell's first axis.", "surface_stress_N_per_m": {"xx": 0.93, "yy": 1.56, "xy": 0.0}}, "levels_eV": {"the_top's_vacuum_over_the_bottom's": {"r²SCAN+rVV10": 0.0, "r²SCAN": 0.0, "PBEsol": 0.0, "LDA": 0.0, "HSE06": 0.0}, "about_the_edges": "Against the vacuum beside each face. The film's own edges are its last filled and first empty levels, wherever in the film they lie. The crystal's edges are those of the bulk, placed by the mean potential at the middle layers' cations, so they leave out surface states and confinement.", "the_film's_own_edges": {"r²SCAN+rVV10": {"top": {"ionisation_energy": 7.48, "electron_affinity": 2.17}, "bottom": {"ionisation_energy": 7.48, "electron_affinity": 2.18}, "gap": 5.3}, "one-shot HSE06": {"top": {"ionisation_energy": 8.22, "electron_affinity": 1.69}, "bottom": {"ionisation_energy": 8.22, "electron_affinity": 1.69}, "gap": 6.52}, "HSE06": {"top": {"ionisation_energy": 8.25, "electron_affinity": 1.83}, "bottom": {"ionisation_energy": 8.25, "electron_affinity": 1.83}, "gap": 6.42}}, "the_crystal's_edges": {"r²SCAN+rVV10": {"top": {"ionisation_energy": 7.47, "electron_affinity": 2.3}, "bottom": {"ionisation_energy": 7.48, "electron_affinity": 2.31}, "gap": 5.17}, "one-shot HSE06": {"top": {"ionisation_energy": 8.19, "electron_affinity": 1.84}, "bottom": {"ionisation_energy": 8.19, "electron_affinity": 1.84}, "gap": 6.34}, "HSE06": {"top": {"ionisation_energy": 8.23, "electron_affinity": 1.99}, "bottom": {"ionisation_energy": 8.24, "electron_affinity": 1.99}, "gap": 6.24}}, "change_in_the_crystal's_ionisation_energy_from_the_bare_film_as_the_faces'_mean": {"r²SCAN+rVV10": -0.83, "one-shot HSE06": -0.82, "HSE06": -0.81, "methods_agree_on_the_sign": "yes"}}, "r²SCAN+rVV10_structure": {"about": "Coordinations are Hoppe's effective ones, with their weighted bond lengths. An anion's charge is Bader's, with its hydrogens'. A face's anions are those down to 1.2 Å under its outer layer of cations.", "space_group_within_0.05_A": "P2_1/c", "its_cut_leaves_two_like_faces": true, "the_crystal": {"coordination": 6.8, "bond_A": 2.143, "bader_charge_e": 2.67, "anions": ["8 O on 4 cations at 2.21 Å, -1.33 e"]}, "layers_of_cations_from_the_top": {"coordination": [7.6, 6.4, 6.8, 6.8, 6.4, 7.6], "bond_A": [2.165, 2.123, 2.146, 2.146, 2.123, 2.165], "bader_charge_e": [2.73, 2.66, 2.67, 2.67, 2.66, 2.73]}, "spacings_between_them_A": [2.529, 2.516, 2.525, 2.516, 2.529], "their_changes_from_the_crystal's_percent": [0.3, -0.2, 0.2, -0.2, 0.3], "each_face's_anions_and_any_foreign_ones_inside": {"top": ["2 F on 2 cations at 2.19 Å, -0.77 e", "2 OH on 2 cations at 2.15 Å, -0.64 e"], "bottom": ["2 F on 2 cations at 2.19 Å, -0.77 e", "2 OH on 2 cations at 2.15 Å, -0.64 e"]}, "cell_A": [[5.042, 0.0, 0.0], [0.0, 5.157, 0.0], [0.0, 0.0, 29.8]], "fractional_positions": {"H": "0.9297 0.4236 0.7647; 0.5719 0.9236 0.7647; 0.0720 0.0798 0.2353; 0.4298 0.5797 0.2353", "O": "0.6893 0.8057 0.7492; 0.8124 0.3057 0.7492; 0.7348 0.1912 0.6700; 0.7667 0.6912 0.6700; 0.2638 0.7873 0.6699; 0.2378 0.2873 0.6699; 0.7475 0.7949 0.5846; 0.7539 0.2949 0.5846; 0.2531 0.1985 0.5844; 0.2483 0.6984 0.5844; 0.7501 0.2024 0.5001; 0.7514 0.7024 0.5001; 0.2502 0.8008 0.4999; 0.2514 0.3008 0.4999; 0.7531 0.8044 0.4156; 0.7485 0.3044 0.4156; 0.2476 0.2080 0.4154; 0.2539 0.7079 0.4154; 0.7380 0.7161 0.3301; 0.7638 0.2161 0.3301; 0.2350 0.8122 0.3300; 0.2668 0.3122 0.3300; 0.3125 0.6977 0.2508; 0.1894 0.1977 0.2508", "F": "0.1934 0.6596 0.7483; 0.3082 0.1596 0.7483; 0.8083 0.8438 0.2517; 0.6936 0.3438 0.2517", "Hf": "0.9921 0.9882 0.7117; 0.5095 0.4882 0.7117; 0.0068 0.4930 0.6268; 0.4946 0.9931 0.6268; 0.5047 0.4985 0.5424; 0.9967 0.9984 0.5424; 0.0047 0.5046 0.4576; 0.4967 0.0046 0.4576; 0.5071 0.5100 0.3732; 0.9946 0.0100 0.3732; 0.4922 0.0152 0.2883; 0.0096 0.5152 0.2883"}}, "notes_on_the_results": {"doubts": ["Any faces with which it leaves its phase are passed over, so its faces needn't be those that it has at other thicknesses.", "No barrier towards the lower film was calculated, so this one may only rest on a shoulder on the way there.", "The bare film keeps this phase only while its symmetry is held, and the ending's energy counts from that held film."]}, "run_times": ["a crystal's r²SCAN+rVV10 relaxation in VASP, with steps from PET-MAD, 6 runs (12 atoms): 264 to 519 s each on 8 vCPUs (AMD EPYC).", "a search of the faces with the learned potential PET-MAD, 5 runs (36 to 44 atoms): 205 to 581 s each on 16 vCPUs (AMD EPYC, Intel Xeon).", "a film's r²SCAN+rVV10 relaxation in VASP, with steps from PET-MAD, 18 runs (36 to 44 atoms): 439 to 2,230 s each on 16 vCPUs (AMD EPYC, Intel Xeon).", "relaxations with the learned potential PET-MAD, 5 runs (36 to 44 atoms): 36 to 121 s each on 8 vCPUs (AMD EPYC, Intel Xeon).", "a film's single points in VASP, in r²SCAN+rVV10, r²SCAN, PBEsol and the LDA, with Bader's charges by critic2, 2 runs (36 to 44 atoms): 549 to 791 s each on 16 vCPUs (AMD EPYC).", "a film's one-shot HSE06 single point in VASP, after one in r²SCAN+rVV10, 2 runs (36 to 44 atoms): 351 to 530 s each on 16 vCPUs (AMD EPYC).", "a film's HSE06 single point in VASP, after one in r²SCAN+rVV10, 2 runs (36 to 44 atoms): 1,329 to 2,511 s each on 32 vCPUs (AMD EPYC).", "a crystal's single points in VASP, in r²SCAN+rVV10, r²SCAN, PBEsol and the LDA, with Bader's charges by critic2, 2 runs (12 atoms): 212 to 288 s each on 8 vCPUs (AMD EPYC).", "a crystal's one-shot HSE06 single point in VASP, after one in r²SCAN+rVV10, 3 runs (12 atoms): 132 to 157 s each on 8 vCPUs (AMD EPYC).", "a crystal's HSE06 single point in VASP, after one in r²SCAN+rVV10 (12 atoms): 391 s on 16 vCPUs (Intel Xeon).", "a crystal's HSE06 single point in VASP, after one in r²SCAN+rVV10, 2 runs (12 atoms): 583 to 947 s each on 32 vCPUs (AMD EPYC).", "a crystal's r²SCAN+rVV10 relaxation in VASP, with steps from PET-MAD, 3 runs (12 to 24 atoms): 415 to 482 s each on 16 vCPUs (AMD EPYC).", "a crystal's single points in VASP, in r²SCAN+rVV10, r²SCAN, PBEsol and the LDA, with Bader's charges by critic2 (12 atoms): 176 s on 16 vCPUs (AMD EPYC).", "a molecule's r²SCAN+rVV10 relaxation in VASP, and its single points in the other functionals (2 atoms): 496 s on 16 vCPUs (AMD EPYC)."]}